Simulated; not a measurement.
{"formula": "HfMnFe", "space_group": "Imma", "property": "magnetic ground state among collinear orders", "method": {"name": "r²SCAN", "program": "dft", "known_error": "On metals of V to Ni other than oxides and halides in our tests, it told rightly whether a magnet has a net moment or is an antiferromagnet in 82 of 96, made strong magnets' net moments 14% too large on average, and gave moments to 13 of 22 that have no magnetic order. Its competing phases and elements may have used any of our builds. Put on one zero, their energies agreed within 0.13 meV per atom in nine of ten, but about one magnetic run in fifty ended in another state."}, "notes": ["The moments are spins alone, and a site's is that within a sphere whose radius is about 0.4 of its atom's shortest bond.", "The values with spin–orbit coupling rest on a further run, with no atom moved and the spins started along c. All the others leave it out.", "The polarisation is averaged over about 0.1 eV.", "Moments that are too large can reverse the polarisation's sign, as they do in iron.", "r²SCAN puts the magnetic metals Cr, Fe and Co too low in energy beside many of their compounds, so one that has been made can seem unstable, most of all where that element is among its competing phases.", "In our tests r²SCAN made most magnetic metals' net moments too large, a few by over half. A weak moment can be several times too large, and even a large one may not be real."], "caution": "Some of these results are doubtful; see the notes after them.", "values": {"magnetic_order": "ferrimagnetic", "kind_of_order_is_decided_in_this_method": true, "net_moment_μB_per_formula_unit": 3.36, "magnetisation_T": 0.89, "site_moments_μB": {"Hf": -0.63, "Mn": 2.55, "Fe": 2.07}, "spin_polarisation_at_fermi_level_percent": 33, "with_spin_orbit": {"sizes_of_spin_moments_μB": {"Hf": 0.62, "Mn": 2.55, "Fe": 2.06}, "net_spin_moment_μB_per_formula_unit": 3.38}, "without_it_on_the_same_k_points": {"sizes_of_spin_moments_μB": {"Hf": 0.62, "Mn": 2.54, "Fe": 2.06}, "net_spin_moment_μB_per_formula_unit": 3.36}, "list_of_orders": [{"order": "parallel spins on Mn and Fe with Hf opposed", "energy_meV_per_magnetic_atom": 0}, {"order": "spins opposed in none of the Fe–Fe pairs at 2.46 Å, 1/4 of the Fe–Mn pairs at 2.49 Å and half of the Mn–Mn pairs at 2.55 Å", "energy_meV_per_magnetic_atom": 46}, {"order": "spins opposed in none of the Fe–Fe pairs at 2.46 Å, half of the Fe–Mn pairs at 2.49 Å and none of the Mn–Mn pairs at 2.55 Å", "energy_meV_per_magnetic_atom": 81}, {"order": "spins opposed in all of the Fe–Fe pairs at 2.46 Å, half of the Fe–Mn pairs at 2.49 Å and none of the Mn–Mn pairs at 2.55 Å", "energy_meV_per_magnetic_atom": 167}, {"order": "Fe opposed to Mn (spins opposed in none of the Fe–Fe pairs at 2.46 Å, all of the Fe–Mn pairs at 2.49 Å and none of the Mn–Mn pairs at 2.55 Å) (1.3 μB on Fe)", "energy_meV_per_magnetic_atom": 167}]}, "structure": {"cell": {"a": 5.094, "b": 4.915, "c": 7.004}, "sites": [["Hf", "4e", 0, 0.25, 0.6263], ["Mn", "4c", 0.25, 0.25, 0.25], ["Fe", "4a", 0, 0, 0]], "relaxed_in": "r²SCAN", "starting_structure": "a calculated one from the Alexandria database"}, "ground_state": {"method": "r²SCAN", "program": "dft", "energy_above_hull_meV_per_atom": 59}, "notes_on_the_results": {"notes": ["By their coarse meshes of k-points, the list's energies can be several meV off.", "This is the lowest state found from 19 collinear starts. The list's distances and energies, per Mn or Fe atom, are from rougher runs with fewer k-points, on the structure relaxed from parallel spins. With the two compared states relaxed and with the full k-points, the best other state whose large spins aren't parallel lies 32 meV per Mn or Fe atom higher. The list leaves out further states, from +83 up.", "The best other state, which lay at +46 meV per Mn or Fe atom in the rougher runs, has relaxed into a structure that differs from the ground state's by a strain of up to 2.2% and shifts of up to 0.03 Å. A start with parallel spins that is relaxed from there reaches no clearly lower form."]}}